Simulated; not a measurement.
{"formula": "HfGeO4", "space_group": "I4_1/a", "property": "band gap under pressure", "method": {"name": "r²SCAN, from cells of slightly less and more volume with the shape and atoms relaxed, at 0 K", "program": "our DFT code", "known_error": "In our tests of r²SCAN on nine mostly stiff crystals without moments, the gap's dE/d ln V was on average 1.0 eV from the measured one and its dE/dP 7 meV per GPa, though a soft crystal's error per GPa can be many times that."}, "notes": ["The slopes leave out spin–orbit coupling, which can change them.", "The remaining notes are on the crystal's structure and ground state.", "The gap in r²SCAN is typically 20 to 30% too narrow, by our tests."], "values": {"gap_slope_with_pressure_meV_per_GPa": 24.4, "gap_slope_with_log_volume_eV": -5.74, "least_direct_gap_slope_with_log_volume_eV": -5.36, "hydrostatic_bulk_modulus_GPa": 236}, "structure": {"origin_choice": 2, "cell": {"a": 4.854, "c": 10.52}, "sites": [["Hf", "4a", 0, 0.25, 0.125], ["Ge", "4b", 0, 0.25, 0.625], ["O", "16f", 0.1725, 0.0182, 0.2933]], "relaxed_in": "r²SCAN", "starting_structure": "a measured one from the Crystallography Open Database"}, "measured": ["The measured bulk modulus is 242 GPa, by x-ray diffraction under pressure, on a powder (Panchal et al., Journal of Physics: Condensed Matter, 2006).", "Crystals usually soften as they warm, so a modulus that is measured at room temperature tends to lie below the true one at 0 K."], "ground_state": {"method": "r²SCAN", "program": "our DFT code", "energy_above_hull_meV_per_atom": 0, "band_gap_eV": 5.0, "band_gap_with_spin_orbit_eV": 4.99, "magnetic_order": "none"}, "notes_on_the_results": {"notes": ["With 2% less and more volume (steps of 0.02 in ln V), and the shape and atoms relaxed, the pressure changes by +4.94 and −4.48 GPa, which is a bulk modulus of 236 GPa. Each 1% of volume changes a by 0.27% and c by 0.47%.", "The r²SCAN gap changes by +116 meV when squeezed and by −114 meV when stretched, so dE/d ln V is −5.74 eV and dE/dP is 24.4 meV per GPa.", "The least direct gap changes by +106 meV when squeezed and by −108 meV when stretched, so its dE/d ln V is −5.36 eV and its dE/dP is 22.8 meV per GPa.", "The remaining notes are on the crystal's structure and ground state.", "An estimate puts this formula's other structure higher. It rests on a stored DFT result in VASP's r²SCAN+D4, shifted by a fit to the scale of our DFT code's r²SCAN. Only the shift depends on a structure that a learned potential relaxed."]}, "run_times": {"this_property": ["Our DFT code, r²SCAN relaxation in a fixed cell, 5 runs (12 atoms, 432 k-points): from 5 s (1 step) to 21 s (5 steps) on 16 vCPUs (AMD EPYC), summing to 72 s.", "Our DFT code, r²SCAN single point with band energies, 3 runs (12 atoms, 75 k-points, bands at 37 k-points): 5 s each on 4 vCPUs (AMD EPYC), summing to 15 s.", "Together these used 20 vCPU-minutes."]}}